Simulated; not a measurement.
{"material": "amorphous Zr₆₃Al₂₂Si₈Hf₇ oxide", "nominal_atomic_percent": {"Al": 7.61, "Hf": 2.42, "O": 65.4, "Si": 2.77, "Zr": 21.8}, "how_its_cells_were_made": "The learned potential PET-MAD-S 1.6 cooled 6 melts of about 101 atoms (starting temperature 3500 to 4200 K) at 76 to 91 K/ps, with its pressure corrected to DFT's, to 45% of their starting temperature, and then to 300 K in a few ps. VASP, in r²SCAN+rVV10 without spin, then relaxed each glass's atoms and volume at 0 K. Springs kept the hot anions from pairing. So fast a quench leaves more disorder than a real glass has, and the composition may really crystallise or unmix.", "cell": "Number 5 of 6. One cell's values scatter about the glass's.", "atoms_in_the_cell": {"Al": 8, "Hf": 2, "O": 66, "Si": 3, "Zr": 22}, "structure": {"method": "A learned potential's quench, last relaxed in r²SCAN+rVV10 by our DFT code.", "cubic_cell_side_angstrom": 10.703, "positions_angstrom": {"Al": [[1.82, 4.94, 1.1], [0.55, 4.04, 4.72], [7.8, 10.53, 8.79], [8.12, 1.96, 0.79], [4.84, 6.72, 8.59], [0.97, 1.98, 2.54], [6.4, 0.86, 3.8], [1.93, 6.85, 2.99]], "Hf": [[4.34, 7.3, 0.84], [3.45, 2.33, 5.36]], "O": [[3.47, 9.29, 5.97], [4.65, 3.48, 1.77], [9.95, 10.35, 5.6], [9.99, 2.3, 6.42], [7.47, 2.16, 4.9], [5.41, 0.08, 2.27], [0.96, 10.31, 7.97], [6.44, 4.6, 3.51], [1.89, 1.06, 5.95], [5.34, 7.47, 2.61], [1.14, 5.63, 4.19], [6.82, 4.83, 1.0], [9.17, 6.1, 3.3], [9.86, 1.65, 1.08], [9.63, 4.26, 1.4], [3.14, 5.82, 1.77], [0.65, 6.19, 1.77], [4.96, 1.94, 4.0], [7.01, 2.38, 2.07], [1.97, 3.72, 5.68], [9.04, 9.15, 9.52], [1.23, 4.95, 10.14], [2.04, 0.85, 1.58], [3.2, 7.33, 9.51], [8.31, 3.11, 10.15], [7.72, 9.45, 7.31], [3.61, 10.56, 8.36], [7.84, 3.75, 7.26], [10.54, 2.83, 3.72], [6.33, 8.46, 0.17], [5.51, 3.4, 9.05], [1.16, 9.75, 10.68], [8.59, 7.95, 4.93], [0.26, 0.32, 3.43], [7.37, 5.69, 5.52], [0.68, 1.69, 9.75], [9.35, 0.62, 8.47], [8.11, 0.22, 3.5], [4.37, 1.33, 0.06], [9.9, 4.66, 5.76], [7.81, 8.32, 2.55], [9.24, 7.15, 7.21], [1.33, 3.31, 1.35], [1.2, 5.98, 6.71], [5.92, 7.68, 5.11], [7.78, 0.3, 0.07], [5.37, 8.22, 7.78], [9.89, 9.5, 1.47], [4.52, 4.15, 5.63], [2.49, 2.33, 3.54], [9.01, 6.59, 0.6], [4.83, 1.51, 6.73], [2.83, 10.08, 3.65], [5.72, 10.26, 4.91], [3.61, 5.9, 7.57], [0.81, 7.91, 8.71], [3.92, 9.28, 0.13], [6.08, 0.24, 8.83], [0.57, 8.31, 3.61], [3.16, 7.11, 4.37], [2.68, 8.16, 1.98], [6.56, 6.04, 8.15], [10.38, 3.83, 8.34], [0.59, 8.33, 6.13], [5.16, 6.02, 10.2], [2.59, 2.6, 8.1]], "Si": [[6.19, 3.83, 2.08], [9.42, 3.72, 7.05], [9.75, 5.77, 1.81]], "Zr": [[5.13, 10.09, 6.93], [9.31, 9.29, 3.54], [7.19, 7.44, 6.79], [1.58, 9.9, 5.27], [2.42, 9.24, 9.25], [4.45, 8.79, 4.02], [10.47, 3.4, 10.47], [0.86, 1.66, 7.72], [9.96, 9.12, 7.51], [7.06, 6.71, 3.68], [10.19, 0.14, 10.38], [6.81, 4.62, 9.66], [8.28, 8.39, 0.58], [1.7, 6.17, 8.6], [5.56, 10.4, 0.22], [2.95, 5.58, 5.7], [1.42, 9.71, 2.03], [4.29, 1.86, 8.75], [3.9, 1.69, 2.15], [10.27, 6.74, 5.38], [9.4, 1.39, 4.65], [6.55, 3.86, 5.54]]}}, "density": {"method": "The volume that VASP's r²SCAN+rVV10 gave after the learned potential's quench.", "known_error": "It was 4% from the measured density (root mean square) in 45 oxide glasses and dense films.", "g_per_cm3": 5.04}, "thermal_conductivity": {"method": "Calculated by the harmonic theory of Allen and Feldman, in r²SCAN+rVV10 without spin, by our plane-wave PAW DFT code. That relaxed the cell's atoms again at its volume, to 0.003 eV/Å, and found its force constants by perturbation theory, at 500 eV and Γ. They were interpolated to 4×4×4 wavevectors, with the long-ranged forces of the Born charges. A mode's diffusivity sums its couplings to the others by the heat flux, and we gave that sum's delta function a Gaussian's standard deviation of 1.2 meV, which is four spacings of the lower half of the modes. The modes have Bose–Einstein statistics, and the structure is frozen at every temperature. Anharmonicity, the long free paths of sound waves, any electrons' heat and a film's interfaces are left out.", "known_error": "It usually reads low, and it failed its check on films. For about 55 bulk oxide glasses at room temperature, it gave a median 0.8 of the measured value, and 0.65 to 1.1 for eight in ten. About a quarter of those were measured as diffusivities, which we multiplied by our own heat capacities. For 19 oxide and nitride films the median was 0.8 too, but that range was 0.5 to 1.6, and it predicted the changes between one laboratory's films no better than assuming none. In–Zn and In–Ga–Zn oxides read 0.45 to 0.75, and no oxide of Hf or Zr could be checked. Other temperatures are nearly unchecked, and the cold values can be much lower still, as Si₃N₄'s was at 100 K.", "cautions": ["Some of these results are doubtful; see the notes after them."], "at_300_k_w_per_m_k": 1.01, "along_x_y_and_z_at_300_k_w_per_m_k": [1.02, 0.982, 1.03], "by_temperature_w_per_m_k": {"100 K": 0.474, "150 K": 0.678, "200 K": 0.827, "250 K": 0.933, "300 K": 1.01, "400 K": 1.1, "500 K": 1.16, "600 K": 1.19}, "notes_on_the_results": {"cautions": ["In this cell, some interpolated modes away from Γ are imaginary, and are left out."]}}, "dielectric_response": {"method": "Perturbation theory in r²SCAN+rVV10 by our DFT code, on a shifted 2×2×2 mesh, with the ions' part from the harmonic modes at Γ. One soft mode can dominate that part in a cell.", "known_error": "These weren't themselves checked against measurements. In 356 oxide cells both constants were a median 2% above those of a method in VASP, whose static constant erred by about 25% against measured oxides. That one was 1.6 to 1.8 times too high for five of nine films with much La or Zr, and only 0.4 to 0.6 of the four highest measured constants, those of Nb₂O₅, SrTa₂O₆, LaLuO₃ and a bismuth borate.", "electronic_dielectric_constant": 4.08, "static_dielectric_constant": 18.8, "mean_born_charges_e": {"Al": 2.99, "Hf": 5.08, "O": -2.32, "Si": 3.55, "Zr": 4.94}}, "run_times": ["r²SCAN+rVV10 relaxation, perturbation theory with a field and Allen–Feldman sums in our DFT code (101 atoms): 496 s on 16 vCPUs (AMD EPYC)."]}